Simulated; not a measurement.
{"formula": "CsBeF3", "space_group": "Pnma", "property": "refractive index and optical absorption", "method": {"name": "r²SCAN by independent particles, moved to HSE06's gap, without excitons, local fields, phonons or spin–orbit coupling", "program": "dft", "known_error": "In our tests on 54 crystals with direct gaps over 1.2 eV, it missed the refractive index measured below the gap by 3% on average, while Abbe numbers were about a quarter too high, and absorption near the edge was often only half the measured."}, "notes": ["The onsets rest on HSE06's gap, which is too narrow in such halides, and leave out excitons, which lower a real edge and so take back part of that error. In our tests on five, that gap lay from 1.5 eV under the measured edge of absorption to 0.3 above it.", "The remaining notes are on the crystal's structure and ground state.", "The gap of a halide in r²SCAN is typically 25 to 35% too narrow, by our tests."], "structure": {"cell": {"a": 4.823, "b": 6.047, "c": 12.523}, "sites": [["Cs", "4c", 0.2336, 0.25, 0.105], ["Be", "4c", 0.3192, 0.25, 0.8203], ["F", "4c", 0.1411, 0.25, 0.7135], ["F", "8d", 0.2366, 0.5392, 0.382]], "relaxed_in": "r²SCAN", "starting_structure": "a measured one from the Crystallography Open Database"}, "values": {"refractive_index_at_long_wavelengths": 1.41, "electronic_permittivity": 1.99, "refractive_index_at_589_nm": 1.42, "birefringence_at_long_wavelengths": 0.006, "birefringence_at_589_nm": 0.006, "abbe_number": 100, "onset_of_direct_absorption_at_1_per_μm_eV": 9.25, "onset_above_band_gap_eV": 0.33, "onset_of_direct_absorption_at_10_per_μm_eV": 10.15, "direct_absorption_at_589_nm_per_μm": 0, "efficiency_of_an_ideal_solar_cell_0.5_μm_thick_by_direct_absorption_percent": 0.0}, "ground_state": {"method": "r²SCAN", "program": "dft", "energy_above_hull_meV_per_atom": 0, "magnetic_order": "none"}, "notes_on_the_results": {"notes": ["Every transition is moved up by 1.29 eV, which makes the least direct gap 8.99 eV, as in HSE06. The band gap in HSE06 is 8.92 eV, and without phonons nothing is absorbed between the two.", "The transition across r²SCAN's least direct gap, at Γ, is weak: its Kane energy 2|p|²/m is 0.42 eV, as a mean over polarisations (0.00 along a, 1.3 along b and 0.00 along c). The first transition at that point whose mean Kane energy is 1 eV or more lies 0.23 eV higher.", "Some polarisation reaches 1 per μm at 9.10 eV, and at 9.53 eV all of them do, a spread of 0.43 eV. By axis, it is first reached at 9.23 eV along a, 9.10 eV along b and 9.53 eV along c.", "Up to 16 eV, the mean ε₂, smoothed, has peaks of 1.3 at 11.9 eV and 3.4 at 14.6 eV."]}, "run_times": {"this_property": ["HSE06 single point with band energies (20 atoms, 18 k-points, bands at 7 k-points): 26 s on 16 vCPUs (AMD EPYC).", "r²SCAN single point with independent-particle optics, 2 runs (20 atoms, 48 k-points): 23 s (1 k-point for the optics, 57 empty bands) and 9.7 min (89 empty bands) on 4 vCPUs (AMD EPYC).", "Together these used 47 vCPU-minutes."]}}